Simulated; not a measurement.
{"formula": "ThCu2", "space_group": "P6/mmm", "property": "Bader charges", "method": {"name": "r²SCAN, with Bader's analysis of the density", "program": "our DFT code", "known_error": "In our tests on over 100 crystals, our DFT code's and VASP's mean charges of an element differed by 0.01 e in the median, and by about 0.3 e at most, in perchlorates, where our DFT code's match a calculation with all the electrons."}, "notes": ["A Bader charge is not an oxidation state: in a salt it's usually smaller, and in an alloy it also counts how the atoms share the space.", "Our own script averages the atoms' charges, and gives any maximum of the density on a bond between two like atoms of a non-metal or metalloid to those atoms.", "Electrons between the atoms, as in an electride, count as an atom's unless the density has a maximum there.", "The values leave out spin–orbit coupling."], "caution": "The crystal's structure or ground state is in some doubt; see the notes after the results.", "values": {"mean_charges_e": {"Th": 1.54, "Cu": -0.77}, "mean_basin_volumes_Å3": {"Th": 22.8, "Cu": 17.4}}, "structure": {"cell": {"a": 4.357, "c": 3.502}, "sites": [["Th", "1a", 0, 0, 0], ["Cu", "2d", "1/3", "2/3", 0.5]], "relaxed_in": "r²SCAN", "starting_structure": "a measured one from the Crystallography Open Database"}, "ground_state": {"method": "r²SCAN", "program": "our DFT code", "energy_above_hull_meV_per_atom": 0, "magnetic_order": "none"}, "notes_on_the_results": {"notes": ["The remaining notes are on the crystal's structure and ground state.", "Learned potentials relaxed some other structures of this formula and put them higher, and DFT didn't calculate them, so one may still be lower."]}, "run_times": {"this_property": ["Our DFT code, r²SCAN single point with Bader charges (3 atoms, 4,275 k-points): 12 s on 4 vCPUs (AMD EPYC)."]}}